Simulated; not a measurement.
{"material": "amorphous Si₅₇H₄₃ at 1.873 g/cm³", "nominal_atomic_percent": {"H": 43.0, "Si": 57.0}, "how_its_cells_were_made": "Learned potentials (NEPs) cooled 6 melts of about 144 atoms (starting temperature 2000 to 2300 K) at 4.4 to 300 K/ps, at the stated density. Of several coolings of each, the amorphous one of lowest energy was annealed by the learned potential PET-MAD. The amorphous ones were 6 from NEP89. VASP, in r²SCAN+rVV10 without spin, then relaxed each glass's atoms at 0 K. Springs hindered gas molecules from forming while it was hot. The density is an input. So fast a quench leaves far more dangling bonds than a real film has, and the composition may really crystallise or unmix.", "cell": "Number 3 of 6. One cell's values scatter about the glass's.", "atoms_in_the_cell": {"H": 62, "Si": 82}, "structure": {"method": "A learned potential's quench, last relaxed in r²SCAN+rVV10 by our DFT code.", "cubic_cell_side_angstrom": 12.8, "positions_angstrom": {"H": [[2.36, 7.43, 1.18], [9.58, 9.73, 12.02], [0.1, 6.53, 7.11], [1.43, 6.71, 3.26], [2.69, 8.81, 6.12], [2.56, 11.19, 5.55], [1.17, 1.46, 12.23], [1.0, 9.61, 4.64], [8.03, 6.91, 9.55], [1.27, 10.13, 7.45], [10.77, 7.76, 12.52], [4.49, 8.41, 10.36], [2.68, 2.31, 6.97], [10.91, 7.06, 10.34], [3.44, 6.28, 3.37], [10.39, 11.09, 4.5], [1.32, 9.9, 1.93], [5.88, 6.53, 10.44], [1.97, 0.94, 8.19], [1.89, 4.7, 10.39], [2.53, 4.19, 0.98], [10.83, 9.51, 1.43], [3.98, 9.67, 2.16], [12.39, 11.16, 3.44], [4.79, 5.48, 1.03], [3.04, 0.8, 4.68], [5.77, 4.91, 11.47], [6.95, 8.88, 10.06], [4.41, 2.58, 0.86], [7.22, 7.66, 12.05], [3.36, 2.53, 11.77], [9.28, 4.99, 8.27], [1.25, 3.56, 5.35], [12.67, 9.14, 12.73], [12.05, 5.93, 12.59], [1.81, 11.7, 3.45], [2.18, 7.0, 7.33], [0.29, 6.34, 9.64], [10.78, 9.52, 7.24], [9.74, 8.87, 9.29], [2.34, 5.52, 4.91], [3.26, 0.69, 0.52], [10.67, 4.52, 9.62], [2.09, 1.48, 2.93], [12.65, 12.75, 12.66], [2.76, 6.99, 9.63], [11.84, 7.71, 5.79], [12.19, 8.33, 8.73], [8.12, 1.25, 7.8], [12.62, 11.48, 7.67], [11.33, 10.47, 9.46], [10.35, 11.92, 6.85], [8.95, 8.01, 1.25], [4.9, 1.62, 8.04], [3.99, 5.11, 9.92], [1.53, 4.19, 7.87], [10.17, 1.83, 7.28], [9.1, 6.11, 12.11], [12.53, 1.9, 7.07], [1.2, 0.99, 5.71], [11.4, 11.0, 11.78], [2.48, 5.96, 12.07]], "Si": [[1.11, 4.02, 1.4], [5.88, 9.87, 7.03], [4.7, 7.01, 3.66], [4.47, 1.11, 4.95], [5.9, 2.66, 0.86], [5.92, 0.88, 10.78], [5.03, 3.36, 4.65], [6.62, 4.33, 6.13], [11.99, 11.35, 10.47], [9.64, 1.78, 11.23], [8.62, 4.9, 0.03], [3.03, 7.71, 8.35], [10.17, 2.23, 2.36], [8.26, 7.48, 6.8], [9.69, 5.62, 6.98], [0.48, 5.59, 3.05], [0.01, 4.31, 4.95], [7.06, 10.01, 1.19], [11.89, 4.14, 8.86], [2.41, 7.39, 12.49], [0.7, 8.69, 11.58], [10.29, 12.77, 1.79], [7.98, 0.37, 4.77], [5.95, 10.29, 4.68], [6.66, 6.44, 9.18], [4.21, 8.67, 11.8], [6.67, 0.62, 0.2], [7.45, 0.13, 7.06], [6.59, 3.45, 2.9], [3.47, 12.05, 0.83], [3.52, 10.88, 11.65], [2.87, 3.72, 7.41], [4.25, 11.27, 8.04], [11.55, 0.81, 10.17], [5.08, 0.47, 7.11], [8.92, 0.05, 12.66], [2.48, 9.8, 5.03], [5.33, 7.67, 7.67], [1.58, 11.36, 2.01], [8.41, 10.65, 12.13], [12.36, 4.47, 12.52], [3.9, 2.0, 10.47], [9.16, 5.98, 3.64], [12.51, 1.01, 5.67], [10.34, 3.31, 0.17], [5.38, 6.3, 5.8], [6.14, 8.16, 0.15], [0.65, 3.91, 10.53], [12.28, 7.53, 9.98], [12.0, 5.37, 6.89], [11.94, 10.39, 4.62], [2.33, 9.96, 8.48], [3.53, 4.93, 5.58], [1.48, 10.71, 10.5], [0.86, 1.64, 10.79], [5.92, 12.48, 3.85], [5.71, 6.49, 1.65], [5.68, 11.88, 1.59], [7.64, 5.36, 2.07], [4.36, 3.87, 9.16], [6.77, 3.9, 11.89], [5.17, 11.56, 10.16], [4.18, 9.24, 3.58], [7.52, 2.52, 10.14], [11.21, 8.22, 4.54], [7.86, 9.73, 3.41], [11.78, 11.78, 6.49], [7.83, 10.8, 7.97], [12.63, 12.76, 1.34], [7.13, 10.36, 10.18], [6.61, 4.14, 8.51], [0.79, 1.89, 2.33], [9.24, 11.63, 3.57], [11.25, 6.68, 2.78], [10.43, 8.11, 1.11], [8.8, 4.34, 5.27], [8.9, 8.05, 4.65], [9.47, 9.14, 7.86], [2.38, 0.43, 9.55], [11.34, 1.98, 8.19], [8.46, 2.48, 3.91], [11.93, 2.42, 3.9]]}}, "density": {"method": "It's an input.", "g_per_cm3": 1.87}, "pressure": {"method": "The static pressure at that density, in r²SCAN+rVV10 by our DFT code.", "known_error": "It was within 1.5 GPa of VASP's in 19 films. It depends on the quench, and isn't a prediction of a deposited film's stress.", "gpa": 2.4}, "thermal_conductivity": {"method": "Calculated by the harmonic theory of Allen and Feldman, in r²SCAN+rVV10 without spin, by our plane-wave PAW DFT code. That relaxed the cell's atoms again at its volume, to 0.003 eV/Å, and found its force constants by perturbation theory, at 500 eV and the k-point (¼, ¼, ¼). They were interpolated to 4×4×4 wavevectors, with the long-ranged forces of the Born charges. A mode's diffusivity sums its couplings to the others by the heat flux, and we gave that sum's delta function a Gaussian's standard deviation of 1.1 meV, which is four spacings of the lower half of the modes. The modes have Bose–Einstein statistics, and the structure is frozen at every temperature. Anharmonicity, the long free paths of sound waves, any electrons' heat and a film's interfaces are left out.", "known_error": "It failed its check, and can read far too low. For 17 films of silicon nitride, silicon and carbon at room temperature, it gave a median 0.7 of the measured value, and 0.4 to 1.0 for eight in ten. It told them apart no better than one constant does. Hydrogenated silicon came out at a third of the measured value, and a bulk diamond-like carbon at under a tenth. Three carbon films read 0.8 to 1.5 at room temperature, and 0.4 to 0.9 at 100 K.", "at_300_k_w_per_m_k": 0.438, "along_x_y_and_z_at_300_k_w_per_m_k": [0.37, 0.458, 0.485], "by_temperature_w_per_m_k": {"100 K": 0.276, "150 K": 0.343, "200 K": 0.387, "250 K": 0.417, "300 K": 0.438, "400 K": 0.463, "500 K": 0.477, "600 K": 0.485}}, "dielectric_response": {"method": "Perturbation theory in r²SCAN+rVV10 by our DFT code, on a shifted 2×2×2 mesh, with the ions' part from the harmonic modes at Γ. One soft mode can dominate that part in a cell.", "known_error": "These weren't checked against measurements, and defect levels in a quenched cell's gap can inflate them. In 16 cells the electronic constant was a median 7% above that of a method in VASP, and the static one 11%.", "electronic_dielectric_constant": 8.79, "static_dielectric_constant": 11.1, "mean_born_charges_e": {"H": -0.57, "Si": 0.43}}, "run_times": ["r²SCAN+rVV10 relaxation, perturbation theory with a field and Allen–Feldman sums in our DFT code (144 atoms): 2,252 s on 16 vCPUs (AMD EPYC)."]}